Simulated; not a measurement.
{"formula": "CsK2Ho(PO4)2", "space_group": "P-3m1", "property": "point defect", "of": {"defect": "Ba on K's site"}, "method": {"name": "r²SCAN supercell at one k-point, searched from several starting structures in PBEsol, corrected for its size, and set against HSE06's band edges", "program": "VASP 6.6.1, with our DFT code for the band edges and the permittivity, and pydefect 0.10.1 for the correction"}, "notes": ["Charges from +1 to −3 were calculated, in a supercell of 56 atoms whose images lie 9.8 Å apart. There, at one mean-value k-point, away from Γ, VASP relaxed 23 defect structures with PBEsol, and then, with r²SCAN, the best at each charge that the defect held. A relaxation stops, often at its first step in the second functional, once it is predicted to gain under 4 meV more in the first or 8 meV in the second, and that gain is counted. One that runs out of steps may have up to 50 meV left. The size correction (after Kumagai and Oba) uses a static permittivity of 8.0 to 8.7 by axis.", "Only the nearest neighbours are listed, so longer bonds may be left out.", "The remaining notes are on the crystal's structure and ground state.", "Ho is calculated as trivalent, with its 4f electrons held in the core, so their moment and levels are left out. Its PAW file is pslibrary's, regenerated with an added f projector that was set by agreement with VASP.", "The gap in r²SCAN is usually too narrow, but the 4f levels that are left out, above all Pr's and Tb's, can really lie inside a wide gap, and make the real one narrower still."], "caution": "Some of these results are doubtful; see the notes after them.", "values": {"stable_charges": null, "transition_levels": null, "formation_energy_with_fermi_level_at_valence_band_top_eV": null, "formation_energy_with_fermi_level_in_mid_gap_eV": null}, "structure": {"cell": {"a": 5.651, "c": 7.955}, "sites": [["Cs", "1a", 0, 0, 0], ["K", "2d", "1/3", "2/3", 0.254], ["Ho", "1b", 0, 0, 0.5], ["P", "2d", "1/3", "2/3", 0.7313], ["O", "2d", "1/3", "2/3", 0.9214], ["O", "6i", 0.1849, 0.8151, 0.6624]], "relaxed_in": "r²SCAN", "starting_structure": "a measured one from the Crystallography Open Database"}, "ground_state": {"method": "r²SCAN", "program": "our DFT code", "energy_above_hull_meV_per_atom": 0, "magnetic_order_without_4f_moments": "none"}, "notes_on_the_results": {"notes": ["The band edges are HSE06's, by our DFT code, 6.8 eV apart. Aligned by the mean electrostatic potential, HSE06's valence-band top lies 0.81 eV below r²SCAN's, and its conduction-band bottom 0.18 eV above r²SCAN's, whose gap is 5.81 eV with the supercell's settings. The 4f electrons of Ho are held in the core, so any band edge, level or trapping that they would bring is left out. Unless it is said below, a deep level stays put while those edges move, so its depth changes by that edge's shift.", "The defect's levels aren't settled, since at a charge of −2 and −3 the whole cell rearranged. Started from the same rearrangement, the perfect supercell gains nothing that matters in PBEsol, so the rearrangement is the defect's own, and reaches too far for this cell.", "The study goes on without counting those runs of the defect, so none of the numbers below is settled. As the Fermi level rises through the gap, the defect's charge goes from +1 to 0, then −1. (+1/0) lies 5.74 eV above the valence-band top and 1.07 eV below the conduction-band bottom: its electron traps itself on and around one Ho (one with 6 O neighbours). That comes from the closed shell's own orbital, counted from the band edge, which avoids the self-interaction that spreads such a carrier. This level moves with that edge, so HSE06's shift is no part of its depth. (0/−1) lies 5.80 eV above the valence-band top and 1.00 eV below the conduction-band bottom. A missing state could only deepen the donor level.", "At a charge of +1, it has 7 O at 2.61 to 2.87 Å, where K had 7 O at 2.65 to 2.91 Å. At a charge of −1, it has 6 O at 2.47 to 3.01 Å, where K had 7 O at 2.65 to 2.91 Å (of which 1 O is now 3.31 Å away), and lies 0.4 Å off the site, and one O atom has moved 1.4 Å away from the defect's site. At a charge of 0 the defect has the trapped electron. 52% of its orbital is on one Ho, with 33% on one Ba nearby. The Ho's 6 bonds to O, of 2.20 to 2.25 Å, lengthen by between 0.06 and 0.09 Å. The Ho moves 0.22 Å relative to those neighbours.", "Formation energy, not settled: 0.12 eV with the Fermi level in mid-gap (−3.28 eV at the valence-band top and 1.45 eV at the conduction-band bottom), under the conditions of growth that favour the defect most, with chemical potentials, counted from the elements at 0 K, of −2.95 eV for Ba and −1.26 eV for K, in equilibrium with solid Cs₃Ho(PO₄)₂ (structure by analogy), solid Cs₃P₇ from the Materials Project, solid Ho₂O₃ from the Materials Project, solid Ba₃(PO₄)₂ from the Materials Project and solid KBaPO₄ from the Materials Project. Where the energy is below zero, the defect would form until it had moved the Fermi level.", "At a charge of 0 the defect can capture a hole from the valence-band top, which frees 5.74 eV. Its luminescence isn't settled, since its levels aren't, so these numbers are only for information. The atoms then move, by 5.1 amu^½ Å in mass-weighted distance, and give 1.40 eV to phonons, so the emission peaks at 4.34 eV. Of that relaxation, 0.50 eV is the correction for the cell's size, mostly for the ions' polarisation beyond it. The motion and its forces are only those within the cell. By the forces that set off that motion, the phonons' mean energy is 51 meV, and so the Huang–Rhys factor is 28. That makes the band 0.63 eV wide at half its height in the cold, and 0.72 eV at 300 K. The two states' parabolas cross 3.4 eV up, which is the classical barrier to capture without light. Any error in HSE06's gap passes into these energies.", "At a charge of −2 and −3 at least one starting structure didn't settle, or rearranged the whole cell, and is left out.", "These further numbers aren't settled. States at a charge of −2 and −3 aren't counted, since the whole cell rearranged. If they are counted, then by r²SCAN's own states, at +1, 0, −1, −2 and −3, without the trapped one, (−1/−3) lies 0.12 eV below the conduction-band bottom, and the uncounted state at a charge of −2 misses being stable by 0.36 eV."], "on_the_method": {"known_error": "Twenty donors' levels were 0.15 eV from measured ones on average, but the seven deeper than 0.1 eV were 0.4 off and the worst 1.4; formation energies were 0.5 eV off for Schottky and Frenkel pairs, nearly all in halides, and a like calculation of neutral oxygen vacancies was 0.8 eV off."}}, "run_times": {"this_property": ["Our DFT code, r²SCAN single point (14 atoms, 48 k-points): 7 s on 4 vCPUs (AMD EPYC).", "Our DFT code, HSE06 single point with band energies (14 atoms, 36 k-points, bands at 1 k-point): 33 s on 16 vCPUs (AMD EPYC).", "Our DFT code, r²SCAN single point with band energies (14 atoms, 100 k-points, bands at 4 k-points): 12 s on 4 vCPUs (AMD EPYC).", "Our DFT code, r²SCAN DFPT Γ-point phonons, permittivity and Born charges with their ground state (14 atoms, 48 k-points): 2.5 min on 16 vCPUs (AMD EPYC).", "pydefect, finite-size charge corrections, 32 runs: 2 to 4 s each on 4 vCPUs, summing to 74 s.", "Its runs, timed or not, include those on the perfect crystal, and any on an element, but not those behind its hull of competing phases."]}}